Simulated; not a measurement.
{"formula": "AgNbWO6", "space_group": "P-31c", "property": "orbital make-up of the electronic states", "method": {"name": "r²SCAN, with Löwdin's projections of the states", "program": "our DFT code", "known_error": "In our tests on 61 crystals, our DFT code and VASP agreed within 0.05 eV on a centre and 1 point on a share nine times in ten, but another choice of orbitals often changes a share by 10 to 60% of itself, and typically moves a centre by 0.1 eV, or by 0.3 for an early metal's d and 0.7 for a metal's p."}, "notes": ["Our DFT code projects the states on free atoms' orbitals, made orthogonal by Löwdin's method, and our own script averages over energy, so counts and shares are approximate.", "A shell's centre is the mean energy of the middle 80% of its filled states, over all its element's atoms, and its marks are the means around their 10% and 90% points. Its count includes its share of the bonds, so a formally empty shell has one too.", "What a shell has below the lowest energy that is counted, as in the 2s bands of N, O and F, is left out, so its count can be short.", "Energies are from the valence-band top, and states are counted down to −12 eV. A shell may have gaps between its marks, so its centre is a mean and needn't be a level. Weight in a distant band can pull a mark far out, and the centre too.", "The shares of the highest filled and the lowest empty state are means over any states that are degenerate with them. Those within 0.3 eV can differ, since a flatter band nearby can outweigh that state.", "The rest of the states lies in shells that aren't named, such as most elements' outer s, or in no orbital, as between the atoms. Most metals' empty p shells aren't projected on, so their neighbours' counts and shares take in part of that weight.", "These states are calculated without spin–orbit coupling, which would split W 5d.", "The remaining notes are on the crystal's structure and ground state.", "r²SCAN puts Cu's and Ag's filled d levels too high, so such a compound's gap is typically 0.8 to 1.5 eV too narrow, and can close.", "With spin–orbit coupling a gap in r²SCAN is usually too narrow, so it needn't be nearer the real one than the gap without."], "values": {"filled_shells": {"Ag 4d": {"electrons_per_atom": 9.8, "centre_eV": -1.37, "lower_mark_eV": -3.2, "upper_mark_eV": -0.4}, "Nb 4d": {"electrons_per_atom": 2.5, "centre_eV": -5.21, "lower_mark_eV": -6.6, "upper_mark_eV": -2.5}, "W 5d": {"electrons_per_atom": 3.0, "centre_eV": -5.75, "lower_mark_eV": -6.6, "upper_mark_eV": -3.0}, "O 2p": {"electrons_per_atom": 4.8, "centre_eV": -3.9, "lower_mark_eV": -6.3, "upper_mark_eV": -2.0}}, "shares_within_0.3_eV_of_the_valence_band_top_percent": {"Ag 4d": 61, "O 2p": 33, "Nb 4d": 2, "W 5d": 1, "the rest": 3}, "shares_within_0.3_eV_of_the_conduction_band_bottom_percent": {"W 5d": 50, "Nb 4d": 30, "O 2p": 14, "the rest": 5}, "shares_of_the_highest_filled_state_percent": {"Ag 4d": 57, "O 2p": 39, "Nb 4d": 1, "W 5d": 1, "the rest": 2}, "shares_of_the_lowest_empty_state_percent": {"W 5d": 63, "Nb 4d": 28, "O 2p": 5, "the rest": 4}}, "structure": {"cell": {"a": 5.236, "c": 9.983}, "sites": [["Ag", "2b", 0, 0, 0], ["Nb", "2c", "1/3", "2/3", 0.25], ["W", "2d", "2/3", "1/3", 0.25], ["O", "12i", 0.0094, 0.3857, 0.6424]], "relaxed_in": "r²SCAN", "starting_structure": "a calculated one from the Alexandria database"}, "ground_state": {"method": "r²SCAN", "program": "our DFT code", "energy_above_hull_meV_per_atom": 64, "magnetic_order": "none"}, "run_times": {"this_property": ["Our DFT code, r²SCAN single point with density of states (18 atoms, 108 k-points, 864-point k-mesh for the density of states): 14 s on 16 vCPUs (AMD EPYC)."]}}